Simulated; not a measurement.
{"formula": "Co(PO4)(OH)", "space_group": "P-1", "property": "refractive index and optical absorption", "method": {"name": "r²SCAN+U by independent particles, moved to HSE06's gap, without excitons, local fields, phonons or spin–orbit coupling", "program": "dft", "known_error": "We have no test on magnets, and in our tests on 54 other crystals with direct gaps over 1.2 eV, it missed the refractive index measured below the gap by 3% on average."}, "notes": ["The onsets share the error of HSE06's gap. In our tests on 44 magnetic insulators of 3d metals, HSE06 missed the measured gap, mostly an edge of absorption, by 0.7 eV on average, and was usually too wide.", "The remaining notes are on the crystal's structure and ground state.", "In our tests on oxides, the gap in r²SCAN with a U missed measured ones by 0.5 eV on average, and was about as often too wide as too narrow.", "r²SCAN+U can choose the wrong magnetic order, or give one to a crystal that really has none."], "caution": "Some of these results are doubtful; see the notes after them.", "structure": {"cell": {"a": 5.043, "b": 5.053, "c": 6.849, "alpha": 106.26, "beta": 107.28, "gamma": 101.13}, "sites": [["Co", "1a", 0, 0, 0], ["Co", "1b", 0, 0, 0.5], ["H", "2i", 0.3181, 0.9455, 0.3072], ["P", "2i", 0.3169, 0.6724, 0.758], ["O", "2i", 0.0824, 0.6753, 0.8581], ["O", "2i", 0.1061, 0.9132, 0.252], ["O", "2i", 0.2557, 0.3629, 0.5995], ["O", "2i", 0.3144, 0.8791, 0.6266], ["O", "2i", 0.3783, 0.2359, 0.0685]], "relaxed_in": "r²SCAN+U (U = 2.3 eV on Co)", "starting_structure": "a calculated one from the Alexandria database"}, "values": {"refractive_index_at_long_wavelengths": 2.44, "electronic_permittivity": 5.93, "refractive_index_at_589_nm": 3.01, "refractive_index_at_589_nm_by_polarisation": {"at 34° from c": 2.71, "at 49° from b": 2.82, "at 42° from b": 3.44}, "birefringence_at_long_wavelengths": 0.235, "birefringence_at_589_nm": 0.732, "abbe_number": null, "onset_of_direct_absorption_at_1_per_μm_eV": 2.2, "onset_above_band_gap_eV": 0.16, "onset_of_direct_absorption_at_10_per_μm_eV": 2.33, "direct_absorption_at_589_nm_per_μm": 0.02, "efficiency_of_an_ideal_solar_cell_0.5_μm_thick_by_direct_absorption_percent": 17.3}, "ground_state": {"method": "r²SCAN+U", "program": "dft", "energy_above_hull_meV_per_atom": 127, "magnetic_order": "antiferromagnetic"}, "notes_on_the_results": {"notes": ["Every transition is moved up by 1.12 eV, which makes the least direct gap 2.10 eV, as in HSE06. The band gap in HSE06 is 2.04 eV, and without phonons nothing is absorbed between the two.", "The transition across r²SCAN+U's least direct gap is forbidden or nearly so: its Kane energy 2|p|²/m is under 0.01 eV. No transition at that point up to 3.0 eV higher has a mean Kane energy of 1 eV.", "Some polarisation reaches 1 per μm at 2.18 eV, and at 2.35 eV all of them do, a spread of 0.18 eV. The first polarisation lies at 40° from a and the last at 24° from c, 82° apart.", "Up to 9 eV, the mean ε₂, smoothed by 0.1 eV, has peaks of 5.3 at 2.5 eV, 8.2 at 3.5 eV and 1.3 at 8.0 eV.", "Light of 589 nm lies above the direct gap, so the index there is the real part of a complex one, which we haven't tested and which can change fast with the wavelength. The mean index doesn't rise from 656 nm to 486, where it is 2.79 and 2.55, so it has no Abbe number.", "Sunlight (AM1.5G) offers 13.7 mA/cm² above the band gap of 2.04 eV, of which a film 500 nm thick on a mirror, with no reflection at its front, absorbs 10.8 by direct transitions. With only the radiative loss of a perfect absorber with that gap, a film's efficiency would be 17.3%. That is as uncertain as the absorption near the edge.", "The shift exceeds the gap that it corrects, so the strength of the absorption near the edge is uncertain. Where that absorption is strong, the index is uncertain too, even at long wavelengths. In a magnet one shift for all transitions is crude, and those within an ion's own shell, which colour many such crystals, are missing."]}, "run_times": {"this_property": ["HSE06 single point with band energies (32 atoms, 24 k-points, bands at 4 k-points, spin-polarised): 1.7 min on 16 vCPUs (Intel Xeon).", "r²SCAN+U single point with independent-particle optics (32 atoms, 144 k-points, 72-point k-mesh for the optics, 202 bands, k·p interpolation between the k-points, spin-polarised): 56 s on 16 vCPUs (AMD EPYC).", "r²SCAN+U single point with independent-particle optics (32 atoms, 144 k-points, 1 k-point for the optics, 59 empty bands, spin-polarised): 2.5 min on 16 vCPUs (Intel Xeon).", "Together these used 82 vCPU-minutes."]}}